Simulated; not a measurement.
{"formula": "Ge7Si9", "space_group": "P1", "property": "orbital make-up of the electronic states", "method": {"name": "r²SCAN, with Löwdin's projections of the states", "program": "our DFT code", "known_error": "In our tests on 61 crystals, our DFT code and VASP agreed within 0.05 eV on a centre and 1 point on a share nine times in ten, but another choice of orbitals often changes a share by 10 to 60% of itself, and typically moves a centre by 0.1 eV, or by 0.3 for an early metal's d and 0.7 for a metal's p."}, "notes": ["Our DFT code projects the states on free atoms' orbitals, made orthogonal by Löwdin's method, and our own script averages over energy, so counts and shares are approximate.", "A shell's centre is the mean energy of the middle 80% of its filled states, over all its element's atoms, and its marks are the means around their 10% and 90% points. Its count includes its share of the bonds, so a formally empty shell has one too.", "Energies are from the valence-band top, and states are counted down to −17 eV. A shell may have gaps between its marks, so its centre is a mean and needn't be a level. Weight in a distant band can pull a mark far out, and the centre too.", "The shares of the highest filled and the lowest empty state are means over any states that are degenerate with them. Those within 0.3 eV can differ, since a flatter band nearby can outweigh that state.", "The rest of the states lies in shells that aren't named, such as most elements' outer s, or in no orbital, as between the atoms."], "structure": {"cell": {"a": 6.78, "b": 7.827, "c": 13.557, "alpha": 90.01, "beta": 99.57, "gamma": 106.76}, "sites": [["Ge", "1a", 0, 0, 0], ["Ge", "1a", 0.0015, 0.2531, 0.2555], ["Ge", "1a", 0.1215, 0.5346, 0.8435], ["Ge", "1a", 0.1258, 0.2879, 0.0949], ["Ge", "1a", 0.4923, 0.8747, 0.1268], ["Ge", "1a", 0.4906, 0.127, 0.874], ["Ge", "1a", 0.4923, 0.8735, 0.6248], ["Ge", "1a", 0.4969, 0.6277, 0.3798], ["Ge", "1a", 0.6184, 0.1606, 0.2229], ["Ge", "1a", 0.6187, 0.9049, 0.9677], ["Ge", "1a", 0.6229, 0.412, 0.9706], ["Ge", "1a", 0.6242, 0.1624, 0.7174], ["Ge", "1a", 0.6278, 0.6572, 0.2218], ["Ge", "1a", 0.993, 0.5011, 0.5024], ["Si", "1a", 0.003, 0.7542, 0.253], ["Si", "1a", 0.1157, 0.0312, 0.8411], ["Si", "1a", 0.1154, 0.7848, 0.5952], ["Si", "1a", 0.1186, 0.7798, 0.0965], ["Si", "1a", 0.1218, 0.5375, 0.3464], ["Si", "1a", 0.1242, 0.0302, 0.3485], ["Si", "1a", 0.1238, 0.2815, 0.5957], ["Si", "1a", 0.494, 0.1265, 0.3802], ["Si", "1a", 0.494, 0.3795, 0.6253], ["Si", "1a", 0.4971, 0.6265, 0.873], ["Si", "1a", 0.4998, 0.3795, 0.127], ["Si", "1a", 0.6166, 0.4047, 0.4721], ["Si", "1a", 0.621, 0.6556, 0.7192], ["Si", "1a", 0.6255, 0.9124, 0.4704], ["Si", "1a", 0.9918, 0.7533, 0.7489], ["Si", "1a", 0.9965, 0.0027, 0.5023], ["Si", "1a", 0.9983, 0.5058, 0.0015], ["Si", "1a", 0.9989, 0.2509, 0.7496]], "relaxed_in": "r²SCAN", "starting_structure": "a calculated one from the Open Quantum Materials Database"}, "values": {"filled_shells": {"Ge 4s": {"electrons_per_atom": 1.3, "centre_eV": -9.32, "lower_mark_eV": -11.9, "upper_mark_eV": -5.1}, "Ge 4p": {"electrons_per_atom": 2.8, "centre_eV": -3.66, "lower_mark_eV": -8.9, "upper_mark_eV": -1.3}, "Si 3p": {"electrons_per_atom": 2.7, "centre_eV": -3.85, "lower_mark_eV": -8.9, "upper_mark_eV": -1.4}}, "shares_within_0.3_eV_of_the_valence_band_top_percent": {"Ge 4p": 50, "Si 3p": 47, "the rest": 3}, "shares_within_0.3_eV_of_the_conduction_band_bottom_percent": {"Si 3p": 36, "Ge 4p": 22, "Ge 4s": 17, "the rest": 24}, "shares_of_the_highest_filled_state_percent": {"Ge 4p": 50, "Si 3p": 47, "the rest": 3}, "shares_of_the_lowest_empty_state_percent": {"Si 3p": 37, "Ge 4p": 22, "Ge 4s": 17, "the rest": 24}}, "ground_state": {"method": "r²SCAN", "program": "our DFT code", "energy_above_hull_meV_per_atom": 9, "magnetic_order": "none"}, "notes_on_the_results": {"notes": ["The remaining notes are on the crystal's structure and ground state.", "At its size, the gap in r²SCAN is typically 20 to 40% too narrow, by our tests, and can be under half the real one."]}, "run_times": {"this_property": ["Our DFT code, r²SCAN single point with density of states (32 atoms, 60 k-points, 360-point k-mesh for the density of states): 6.7 min on 16 vCPUs (AMD EPYC)."]}}